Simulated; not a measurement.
{"step": "CH3CHO* + O* → CH3CO* + OH*", "face": "W(110)", "about": "Part of a network of reactions for the thermal atomic layer deposition of W on itself. The slab was cut from the crystal at rev-vdW-DF2's lattice (a = 3.172 Å), and is 6.7 Å thick, with its lowest 50% of atoms held. In rev-vdW-DF2's tests of this slab with Cl, CO and an adatom, a finer k-mesh than the energies' moved an energy of adsorption by up to 0.04 eV (2.1%), a wider cell (where the site was the same) by 0.010 eV (0.5%), and more held layers by 0.02 eV (0.8%), where the percentages are of those energies' mean size.", "method": "Plane-wave PAW DFT in our DFT code. rev-vdW-DF2 made the structures and vibrations, from starts that learned potentials proposed, and r²SCAN+rVV10, optB88-vdW and RPBE are single points on those structures. optB88-vdW is close kin to rev-vdW-DF2, so their agreement shows little, and RPBE has no dispersion, so it binds large fragments too weakly. A star marks what is adsorbed. Each fragment is alone in its cell on a clean face, where a film that grows is crowded and rough. Energies are electronic, with no zero-point energy unless they say so. The slab is W64, with its lowest 32 atoms held, in a cell of 1.14 nm² by 25 Å, with a dipole correction. Its k-mesh is 3×3 for structures and 3×3 for energies, which are extrapolated from a Gaussian smearing of 0.2 eV. Each energy had a search for lower electronic states. rev-vdW-DF2's also tested for a magnet, and the other methods have spin only where it found one. Wavenumbers are with the slab held still, so by the reduced mass the stretch of a bond to one of its atoms is too low, by up to about half where that atom is much the lighter. Reactants and products are each at their lowest found, and apart, from runs that aren't among those timed here. Atoms count as bonded within 1.22 times the sum of their covalent radii plus 0.1 Å, and hollows of different stacking aren't told apart.", "search": "The learned potential PET-MAD began 18 scans and 40 guesses with the bonds half made, and refined the lowest, which it also tried at 24 other places. Another learned potential climbed from 32 copies of the lowest tops. DFT tried 3 of the lowest paths, and a lower one may exist. Moves between sites and conformers are taken to be faster than the step. One calculator jumped between all these structures, which is the likely cause of any warning on its trajectory's energy.", "known_errors": ["Against 15 barriers of small molecules on Ru, Rh, Ir and NiAl, derived from measurements (three are those of functionals that match molecular beams, one of them RPBE), the mean absolute error was 0.41 eV (46% of the mean size) in rev-vdW-DF2, 0.50 (55%) in r²SCAN+rVV10, 0.35 (39%) in optB88-vdW and 0.16 (18%) in RPBE. On average rev-vdW-DF2 put the 7 from the gas 0.56 eV (77%) too low, the 5 splittings on the surface 0.29 eV (31%) too low and the 3 recombinations 0.28 eV (22%) too high. In rev-vdW-DF2, 29 differences between them of over 0.2 eV (0.87 on average) were 58% off, and 86% had the right sign. So rev-vdW-DF2 missed our pass mark (0.2 eV and 25%, with differences under 50% off and 85% right in sign). RPBE met it. Trends between faces are barely tested. No measured case had a halogen, a precursor or a large ligand, or was on Mo or a silicide.", "A random 162 steps were searched again on PET-MAD alone, about three times as hard and from another seed. In rev-vdW-DF2 its top was over 0.1 eV lower (about 14% of a typical barrier) in 24, and that much higher in 11. Only 10 of the lower ones were converged saddles that lead to the products, and those were at most 0.5 eV lower.", "As a test of the program alone, VASP made r²SCAN+rVV10 single points on the same structures for 1099 steps of smaller fragments without spin. Its barriers differed from our DFT code's by a mean 0.004 eV (0.6% of their mean size), and by at most 0.03."], "outcome": "The top is a saddle that was converged on DFT's forces, with a negative curvature along its mode. DFT relaxations from its two sides gave the structures before and after it. Those could stop at 0.05 eV/Å, so either may be a shelf and no true minimum.", "top_above_the_reactants_eV": {"rev-vdW-DF2": 1.54, "r²SCAN+rVV10": 1.62, "optB88-vdW": 1.6, "RPBE": 1.6, "range": "0.08 eV, 5% of their mean size (0.08 eV without RPBE)"}, "reaction_energy_eV": {"rev-vdW-DF2": 0.6, "r²SCAN+rVV10": 0.63, "optB88-vdW": 0.61, "RPBE": 0.63, "range": "0.03 eV, 5% of their mean size (0.03 eV without RPBE)", "signs": "agree"}, "rates": {"about": "By transition-state theory, at kT/h over the highest in free energy of the top and the two sides, with no tunnelling, diffusion or count of equivalent paths. Where two fragments meet, a constant is per site, and is to be multiplied by both coverages. The adsorbate's atoms vibrate harmonically on a rigid slab, with imaginary modes and those under 50 cm⁻¹ raised to that, which understates the entropy of what is loosely bound.", "°C": [200, 300, 400], "forward": {"rev-vdW-DF2_zero_point_change_to_the_top_eV": -0.11, "rev-vdW-DF2_prefactor_over_the_top_at_300_°C_per_s": "8.1e+12", "log10_rate_constant_per_s": {"rev-vdW-DF2": [-2.4, 0.3, 2.2], "r²SCAN+rVV10": [-3.2, -0.3, 1.7], "optB88-vdW": [-3.0, -0.1, 1.9], "RPBE": [-3.0, -0.2, 1.8], "range": [0.8, 0.6, 0.5], "range_without_RPBE": [0.8, 0.6, 0.5]}}, "backward": {"rev-vdW-DF2_zero_point_change_to_the_top_eV": -0.11, "rev-vdW-DF2_prefactor_over_the_top_at_300_°C_per_s": "3.8e+12", "log10_rate_constant_per_s": {"rev-vdW-DF2": [3.6, 5.2, 6.3], "r²SCAN+rVV10": [3.2, 4.9, 6.0], "optB88-vdW": [3.2, 4.9, 6.0], "RPBE": [3.4, 5.0, 6.1], "range": [0.4, 0.3, 0.3], "range_without_RPBE": [0.4, 0.3, 0.3]}}}, "in_rev-vdW-DF2": {"apart": {"CH3CHO*": "C to 3 W; H to 1 W; O to 2 W", "O*": "O to 3 W", "CH3CO*": "C to 3 W; O to 2 W", "OH*": "O to 3 W"}, "along_the_path": {"before": {"eV_against_the_top_on_the_structures_mesh": -1.08, "parting_C5–H6_Å": 1.13, "forming_H6–O8_Å": 2.18, "bonded": "C to 3 W; H to 1 W; O to 2 W; O to 3 W"}, "top": {"eV_against_the_top_on_the_structures_mesh": 0.0, "parting_C5–H6_Å": 1.57, "forming_H6–O8_Å": 1.22, "bonded": "C to 3 W; H to 1 W; O to 2 W; O to 3 W"}, "after": {"eV_against_the_top_on_the_structures_mesh": -0.62, "parting_C5–H6_Å": 2.85, "forming_H6–O8_Å": 0.98, "bonded": "C to 3 W; O to 2 W; O to 3 W"}}, "at_the_top": {"bonds_to_the_slab_Å": {"C5–W(s)": [2.23, 2.4, 2.46], "H6–W(s)": [1.95], "O7–W(s)": [2.02, 2.23], "O8–W(s)": [2.07, 2.21, 2.23]}, "own_bonds_Å": {"C1–H2": 1.1, "C1–H3": 1.1, "C1–H4": 1.1, "C1–C5": 1.52, "C5–O7": 1.49, "H6–O8": 1.22}, "bader_charge_e": -1.95, "bader_charges_e": {"C1": 0.03, "H2": 0.02, "H3": 0.02, "H4": 0.02, "C5": -0.3, "H6": 0.37, "O7": -1.01, "O8": -1.11}, "work_function_eV": {"clean": 5.02, "with_it": 4.68}, "d_band_centre_of_the_bonded_atoms_when_clean_eV": 0.0, "largest_move_of_a_slab_atom_Å": 0.16, "wavenumbers_cm-1": "1372i 121 144 171 245 276 295 354 412 486 505 549 660 985 1005 1069 1081 1346 1412 1418 1588 2910 2978 3012", "structure_Å": "C1 0.00 0.00 3.01; H2 -0.77 0.08 3.80; H3 0.82 0.69 3.27; H4 0.39 -1.03 3.02; C5 -0.59 0.34 1.66; H6 -2.12 0.01 1.82; O7 -1.06 1.75 1.67; O8 -3.21 0.33 1.37; W(s) -1.74 -0.66 0.02; W(s) 0.15 2.06 0.07; W(s) 0.97 -0.52 0.05; W(s) -2.65 2.08 0.15; W(s) -4.53 -0.57 0.05"}}, "run_times": ["a search for a fragment's poses with the learned potential PET-MAD (71 atoms): 250 s on 16 vCPUs (Intel Xeon).", "a search for a step's saddles with the learned potential PET-MAD (72 atoms): 1,322 s on 16 vCPUs (AMD EPYC).", "rev-vdW-DF2 search for a saddle and its ends in our DFT code, with the learned potential PET-MAD choosing the steps (72 atoms): 2,202 s on 16 vCPUs (Intel Xeon).", "rev-vdW-DF2 relaxation of a slab in our DFT code (64 atoms): 78 s on 16 vCPUs (Intel Xeon).", "rev-vdW-DF2 single point on a slab in our DFT code, with a search for lower electronic states, 3 runs (64 to 72 atoms): 122 to 587 s each on 16 vCPUs (AMD EPYC, Intel Xeon).", "r²SCAN+rVV10 single point on a slab in our DFT code, with a search for lower electronic states, 2 runs (64 to 72 atoms): 151 to 167 s each on 16 vCPUs (AMD EPYC).", "optB88-vdW single point on a slab in our DFT code, with a search for lower electronic states, 2 runs (64 to 72 atoms): 45 to 99 s each on 16 vCPUs (AMD EPYC).", "RPBE single point on a slab in our DFT code, with a search for lower electronic states, 2 runs (64 to 72 atoms): 29 to 38 s each on 16 vCPUs (AMD EPYC).", "searches for saddles and their ends with a learned potential, and not DFT (72 atoms): 15 s on one shared H100.", "rev-vdW-DF2 force constants of an adsorbate by finite differences in our DFT code, 2 runs (72 atoms): 561 to 1,024 s each on 16 vCPUs (AMD EPYC, Intel Xeon)."]}